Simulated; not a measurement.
{"formula": "LaCoIrSn2", "space_group": "P4/nmm", "property": "Mössbauer parameters", "of": {"nucleus": "119Sn"}, "method": {"name": "r²SCAN", "program": "dft", "known_error": "In our tests its isomer shifts missed 27 measured ones by 0.12 mm/s on average, and its splittings were typically a quarter off, and too large for tin(II)."}, "notes": ["The parameters are for atoms at rest. Velocities are for the γ ray of 23.87 keV. The splitting has the sign of eQVzz, for the excited level's tabulated quadrupole moment Q of −132 mb (Stone, IAEA, INDC(NDS)-0833, 2021). A site's number counts its element's sites in the structure's order.", "The hyperfine field rests on the calculated magnetic order, leaves out its orbital and dipolar parts, and isn't given as a value. At Sb in Pd₂MnSb it was 15% too large (Phys. Rev. C 13, OSTI 7362589).", "The isomer shift is against CaSnO₃ or SnO₂, from the density at the nucleus by a straight line that is fitted to the measured shifts of 27 sites. How well it ranks similar crystals hasn't been tested.", "Spin–orbit coupling is left out, which can move the gradients at and beside Ir and Sn. In our tests it moved some heavy elements' by next to nothing, and Bi's in Bi₂Se₃ by over half.", "The gradients are those of the magnetic state, whose order, uneven filling of the orbitals or slight distortion can give a site a gradient or an asymmetry that the structure's symmetry forbids.", "The remaining notes are on the crystal's structure and ground state.", "r²SCAN puts the magnetic metals Cr, Fe and Co too low in energy beside many of their compounds, so one that has been made can seem unstable, most of all where that element is among its competing phases.", "r²SCAN can give a metal moments that are too large, or that the real one lacks, and can choose the wrong order."], "caution": "The crystal's structure or ground state is in some doubt; see the notes after the results.", "structure": {"origin_choice": 2, "cell": {"a": 4.445, "c": 10.655}, "sites": [["La", "2c", 0.25, 0.25, 0.2515], ["Co", "2c", 0.25, 0.25, 0.629], ["Ir", "2a", 0.75, 0.25, 0], ["Sn", "2b", 0.75, 0.25, 0.5], ["Sn", "2c", 0.25, 0.25, 0.8649]], "relaxed_in": "r²SCAN", "starting_structure": "a calculated one from the Open Quantum Materials Database"}, "values": {"sites": {"Sn1": {"isomer_shift_mm_per_s": 1.76, "quadrupole_splitting_mm_per_s": 1.22, "Vzz_1e21_V_per_m2": -14.8, "asymmetry": 0.01, "Vzz_axis": "along c", "contact_hyperfine_field_T": null}, "Sn2": {"isomer_shift_mm_per_s": 1.57, "quadrupole_splitting_mm_per_s": 0.63, "Vzz_1e21_V_per_m2": -7.66, "asymmetry": 0.04, "Vzz_axis": "along c (towards a neighbouring Co)", "contact_hyperfine_field_T": null}}, "mean_isomer_shift_mm_per_s": 1.67}, "ground_state": {"method": "r²SCAN", "program": "dft", "energy_above_hull_meV_per_atom": 148, "magnetic_order": "antiferromagnetic"}, "notes_on_the_results": {"notes": ["At Sn1 the calculation gives a contact hyperfine field of zero.", "At Sn2 the calculation gives a contact hyperfine field of size 0.4 T.", "By Löwdin's projections, Sn1's valence shell holds 1.39 s and 2.93 p electrons, of which the p orbital along the axis of Vzz holds 1.12 electrons, and the two across it 0.90 each on average; Sn2's valence shell holds 1.36 s and 2.91 p electrons, of which the p orbital along the axis of Vzz holds 1.02 electrons, and the two across it 0.95 each on average. These counts move charge from anions to cations, so they compare only between sites with like neighbours, and to about 0.03 electron. In our tests such counts followed large changes of a gradient, but not always those of about 10%. In a few test crystals an s electron was worth about +3.6 mm/s of shift, and a p electron −0.4.", "The remaining notes are on the crystal's structure and ground state.", "In its magnetic order, a distortion strains the crystal by up to 0.4%, which is averaged out in the structure that is given."]}, "run_times": {"this_property": ["r²SCAN single point with electric field gradients, 2 runs (20 atoms, spin-polarised): 42 s (216 k-points) and 2.4 min (420 k-points) on 16 vCPUs.", "r²SCAN single point (20 atoms, 216 k-points, spin-polarised): 42 s on 16 vCPUs (AMD EPYC).", "Together these used 61 vCPU-minutes."]}}